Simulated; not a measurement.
{"material": "amorphous Zr₈₃Hf₁₇ oxide", "nominal_atomic_percent": {"Hf": 5.67, "O": 66.67, "Zr": 27.67}, "how_its_cells_were_made": "The learned potential PET-MAD-S 1.6 cooled 6 melts of about 101 atoms (starting temperature 3600 to 4400 K) at 80 to 290 K/ps, with its pressure corrected to DFT's, to 45% of their starting temperature, and then to 300 K in a few ps. VASP, in r²SCAN+rVV10 without spin, then relaxed each glass's atoms and volume at 0 K. Springs kept the hot anions from pairing. So fast a quench leaves more disorder than a real glass has, and the composition may really crystallise or unmix.", "cell": "Number 5 of 6. One cell's values scatter about the glass's.", "atoms_in_the_cell": {"Hf": 6, "O": 68, "Zr": 28}, "structure": {"method": "A learned potential's quench, last relaxed in r²SCAN+rVV10 by our DFT code.", "cubic_cell_side_angstrom": 10.911, "positions_angstrom": {"Hf": [[2.66, 4.54, 2.39], [0.06, 5.65, 4.99], [5.55, 10.89, 7.55], [3.13, 0.01, 10.17], [5.25, 6.81, 3.71], [0.77, 8.79, 10.01]], "O": [[3.3, 1.89, 9.89], [10.47, 8.77, 0.62], [1.86, 8.46, 2.25], [3.75, 4.64, 9.73], [1.32, 9.71, 6.13], [0.04, 3.65, 4.84], [7.39, 2.7, 5.36], [2.64, 7.67, 5.48], [7.05, 1.22, 0.58], [1.07, 5.87, 3.21], [2.07, 10.16, 8.58], [10.09, 4.73, 6.83], [1.62, 5.39, 6.25], [9.52, 1.4, 3.99], [2.92, 3.43, 7.03], [1.22, 10.91, 3.52], [9.96, 5.05, 1.61], [10.39, 8.63, 3.12], [3.18, 6.06, 0.83], [7.17, 5.31, 0.74], [5.87, 3.4, 10.13], [4.24, 10.12, 0.9], [7.51, 6.1, 6.82], [7.13, 7.57, 3.86], [6.39, 5.07, 3.72], [9.32, 5.43, 9.84], [6.14, 6.6, 9.62], [0.35, 2.0, 8.22], [9.05, 10.57, 1.76], [7.3, 8.68, 7.23], [10.17, 7.26, 6.27], [8.28, 3.5, 8.3], [10.48, 10.07, 8.96], [3.63, 5.59, 3.95], [3.56, 6.64, 7.91], [6.1, 2.16, 7.88], [1.43, 10.47, 0.25], [0.7, 6.68, 10.87], [9.19, 6.15, 4.15], [7.35, 0.28, 8.96], [9.32, 0.06, 6.86], [6.21, 10.89, 5.62], [8.65, 7.23, 1.57], [6.49, 9.69, 2.13], [2.37, 2.96, 3.65], [7.54, 8.96, 10.38], [4.25, 8.68, 3.39], [1.44, 3.96, 0.92], [5.16, 6.75, 5.73], [0.86, 4.76, 8.99], [5.29, 4.78, 7.48], [10.83, 1.58, 1.84], [4.65, 8.99, 7.43], [1.12, 7.47, 8.4], [8.4, 9.57, 4.68], [4.62, 3.94, 1.92], [2.84, 8.23, 10.27], [4.58, 1.51, 3.53], [5.29, 6.97, 1.64], [5.0, 10.54, 9.49], [1.32, 1.6, 5.8], [7.05, 1.01, 3.37], [7.86, 3.36, 2.6], [3.96, 1.07, 7.2], [9.25, 7.73, 8.99], [3.59, 10.64, 4.88], [9.16, 2.65, 0.01], [4.74, 3.43, 5.24]], "Zr": [[5.38, 10.6, 3.72], [0.21, 10.33, 1.85], [3.64, 8.16, 1.3], [7.97, 6.85, 10.49], [10.89, 7.03, 1.85], [8.31, 7.59, 5.62], [0.46, 0.19, 7.37], [0.82, 3.43, 6.95], [10.62, 4.11, 10.86], [2.27, 9.23, 4.27], [8.57, 9.62, 8.54], [4.32, 3.0, 8.58], [7.46, 2.31, 9.65], [3.65, 5.29, 6.03], [8.08, 5.37, 2.58], [5.17, 5.06, 0.33], [6.29, 10.35, 0.18], [2.39, 6.08, 9.74], [3.42, 1.83, 5.33], [8.18, 0.7, 5.23], [0.56, 1.99, 3.77], [2.65, 8.48, 7.29], [6.03, 2.99, 3.63], [10.35, 6.17, 8.18], [5.7, 7.09, 7.67], [8.7, 1.66, 1.89], [8.33, 8.94, 2.74], [7.09, 4.0, 6.87]]}}, "density": {"method": "The volume that VASP's r²SCAN+rVV10 gave after the learned potential's quench.", "known_error": "It was 4% from the measured density (root mean square) in 45 oxide glasses and dense films.", "g_per_cm3": 6.02}, "thermal_conductivity": {"method": "Calculated by the harmonic theory of Allen and Feldman, in r²SCAN+rVV10 without spin, by our plane-wave PAW DFT code. That relaxed the cell's atoms again at its volume, to 0.003 eV/Å, and found its force constants by perturbation theory, at 500 eV and Γ. They were interpolated to 4×4×4 wavevectors, with the long-ranged forces of the Born charges. A mode's diffusivity sums its couplings to the others by the heat flux, and we gave that sum's delta function a Gaussian's standard deviation of 1.1 meV, which is four spacings of the lower half of the modes. The modes have Bose–Einstein statistics, and the structure is frozen at every temperature. Anharmonicity, the long free paths of sound waves, any electrons' heat and a film's interfaces are left out.", "known_error": "It usually reads low, and it failed its check on films. For about 55 bulk oxide glasses at room temperature, it gave a median 0.8 of the measured value, and 0.65 to 1.1 for eight in ten. About a quarter of those were measured as diffusivities, which we multiplied by our own heat capacities. For 19 oxide and nitride films the median was 0.8 too, but that range was 0.5 to 1.6, and it predicted the changes between one laboratory's films no better than assuming none. In–Zn and In–Ga–Zn oxides read 0.45 to 0.75, and no oxide of Hf or Zr could be checked. Other temperatures are nearly unchecked, and the cold values can be much lower still, as Si₃N₄'s was at 100 K.", "at_300_k_w_per_m_k": 0.947, "along_x_y_and_z_at_300_k_w_per_m_k": [0.969, 0.956, 0.915], "by_temperature_w_per_m_k": {"100 K": 0.448, "150 K": 0.641, "200 K": 0.781, "250 K": 0.878, "300 K": 0.947, "400 K": 1.03, "500 K": 1.08, "600 K": 1.1}}, "dielectric_response": {"method": "Perturbation theory in r²SCAN+rVV10 by our DFT code, on a shifted 2×2×2 mesh, with the ions' part from the harmonic modes at Γ. One soft mode can dominate that part in a cell.", "known_error": "These weren't themselves checked against measurements. In 356 oxide cells both constants were a median 2% above those of a method in VASP, whose static constant erred by about 25% against measured oxides. That one was 1.6 to 1.8 times too high for five of nine films with much La or Zr, and only 0.4 to 0.6 of the four highest measured constants, those of Nb₂O₅, SrTa₂O₆, LaLuO₃ and a bismuth borate.", "electronic_dielectric_constant": 4.54, "static_dielectric_constant": 21.5, "mean_born_charges_e": {"Hf": 5.15, "O": -2.56, "Zr": 5.1}}, "notes_on_the_results": {"remarks": ["3 of the 6 melts showed Bragg peaks at first, and ended amorphous only when cooled again, faster."]}, "run_times": ["r²SCAN+rVV10 relaxation, perturbation theory with a field and Allen–Feldman sums in our DFT code (102 atoms): 691 s on 16 vCPUs (AMD EPYC)."]}